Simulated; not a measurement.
{"formula": "CaBi2S4", "space_group": "Pnma", "property": "refractive index and optical absorption", "method": {"name": "r²SCAN with spin–orbit coupling, by independent particles, with the shift that would give HSE06's gap without the coupling, and without excitons, local fields or phonons", "program": "dft", "known_error": "In our tests it missed 15 measured gaps of compounds of Tl, Pb or Bi by 0.4 eV on average, mostly too low, and eight refractive indices were 4% too high."}, "notes": ["Each transition is smeared by 0.1 eV, which limits how well an onset is placed.", "The remaining notes are on the crystal's structure and ground state.", "Without spin–orbit coupling, the gap in r²SCAN+rVV10 of a compound of Pb, Bi or Po can be far wider than the real one, as it is in PbTe and Bi₂Te₃.", "With spin–orbit coupling a gap in r²SCAN+rVV10 is usually too narrow, so it needn't be nearer the real one than the gap without."], "caution": "Some of these results are doubtful; see the notes after them.", "structure": {"cell": {"a": 13.52, "b": 3.936, "c": 13.21}, "sites": [["Ca", "4c", 0.125, 0.25, 0.0944], ["Bi", "4c", 0.3491, 0.25, 0.311], ["Bi", "4c", 0.3919, 0.25, 0.9226], ["S", "4c", 0.0339, 0.25, 0.894], ["S", "4c", 0.2558, 0.25, 0.4889], ["S", "4c", 0.2949, 0.25, 0.7427], ["S", "4c", 0.4794, 0.25, 0.1283]], "relaxed_in": "r²SCAN+rVV10", "starting_structure": "a calculated one from the Alexandria database"}, "values": {"refractive_index_at_long_wavelengths": 3.17, "electronic_permittivity": 10.1, "refractive_index_at_589_nm": 3.75, "refractive_index_at_589_nm_by_polarisation": {"along a": 3.87, "along b": 3.7, "along c": 3.67}, "birefringence_at_long_wavelengths": 0.051, "birefringence_at_589_nm": 0.198, "abbe_number": null, "onset_of_direct_absorption_at_1_per_μm_eV": 1.69, "onset_above_band_gap_eV": 0.24, "onset_of_direct_absorption_at_10_per_μm_eV": 2.21, "direct_absorption_at_589_nm_per_μm": 8.8, "efficiency_of_an_ideal_solar_cell_0.5_μm_thick_by_direct_absorption_percent": 25.4}, "ground_state": {"method": "r²SCAN+rVV10", "program": "dft", "energy_above_hull_meV_per_atom": 23, "magnetic_order": "none"}, "notes_on_the_results": {"notes": ["Every transition is moved up by 0.30 eV, which without the coupling would make the least direct gap 2.16 eV, as in HSE06. The coupling narrows r²SCAN's least direct gap by 0.66 eV, to 1.19 eV, which the shift makes 1.50 eV. It narrows r²SCAN's band gap by 0.66 eV, and the same change turns the 2.11 eV in HSE06 into 1.45 eV.", "The polarisations' onsets lie close together: their spread, from where one reaches 1 per μm to where all do, is 0.07 eV.", "Up to 8 eV, the mean ε₂, smoothed by 0.1 eV, has a peak of 14 at 3.6 eV.", "Light of 589 nm lies above the direct gap, so the index there is the real part of a complex one, which we haven't tested and which can change fast with the wavelength. The mean index rises by 0.2490 from 656 to 486 nm, for an Abbe number of 11.0, which doesn't count, since the crystal absorbs at or near those wavelengths.", "Sunlight (AM1.5G) offers 31.0 mA/cm² above the band gap of 1.45 eV, of which a film 500 nm thick on a mirror, with no reflection at its front, absorbs 24.1 by direct transitions. With only the radiative loss of a perfect absorber with that gap, a film's efficiency would be 25.4%.", "Without the coupling, by the same functional and shift, absorption would reach 1 per μm at 2.41 eV, which is 0.30 eV above its band gap of 2.11 eV; the spread between polarisations would be 0.23 eV; the index at 589 nm would be 3.41; a film's efficiency would be 13.0%."]}, "run_times": {"this_property": ["r²SCAN single point (28 atoms, 12 k-points): 21 s on 4 vCPUs (AMD EPYC).", "r²SCAN single point (28 atoms, 56 k-points): 12 s on 16 vCPUs (AMD EPYC).", "r²SCAN single point with band energies, 3 runs (28 atoms, 12 k-points): from 15 s (bands at 17 k-points) to 30 s (bands at 65 k-points) on 16 vCPUs (AMD EPYC), summing to 64 s.", "HSE06 single point with band energies (28 atoms, 12 k-points, bands at 7 k-points): 39 s on 32 vCPUs (AMD EPYC).", "r²SCAN+SOC single point with band energies (28 atoms, 12 k-points, with a search for the band edges over many further k-points): 47 s on 16 vCPUs (AMD EPYC).", "r²SCAN+SOC single point with independent-particle optics (28 atoms, 24 k-points, 648-point k-mesh for the optics, 552 bands): 21 min on 16 vCPUs (AMD EPYC).", "r²SCAN single point with independent-particle optics (28 atoms, 24 k-points, 648-point k-mesh for the optics, 276 bands): 2.7 min on 16 vCPUs (AMD EPYC).", "r²SCAN single point with independent-particle optics (28 atoms, 24 k-points, 276 bands, k·p interpolation between the k-points): 2.8 min on 4 vCPUs (AMD EPYC).", "Together these used 7.5 vCPU-hours."]}}